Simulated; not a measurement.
{"formula": "Ca2CuIn3", "space_group": "Cm", "property": "orbital make-up of the electronic states", "method": {"name": "r²SCAN, with Löwdin's projections of the states", "program": "our DFT code", "known_error": "In our tests on 61 crystals, our DFT code and VASP agreed within 0.05 eV on a centre and 1 point on a share nine times in ten, but another choice of orbitals often changes a share by 10 to 60% of itself, and typically moves a centre by 0.1 eV, or by 0.3 for an early metal's d and 0.7 for a metal's p."}, "notes": ["Our DFT code projects the states on free atoms' orbitals, made orthogonal by Löwdin's method, and our own script averages over energy, so counts and shares are approximate.", "A shell's centre is the mean energy of the middle 80% of its filled states, over all its element's atoms, and its marks are the means around their 10% and 90% points. Its count includes its share of the bonds, so a formally empty shell has one too.", "Energies are from the Fermi level, and states are counted down to −12 eV, or −17 for In 5s and In 5p. A shell may have gaps between its marks, so its centre is a mean and needn't be a level. Weight in a distant band can pull a mark far out, and the centre too.", "Densities of states are of both spins, and are converged to about 5%, except beside narrow peaks and in dips. Those at the Fermi level are averaged over about 0.1 eV, so beside a steep edge they take in its tail.", "The rest of the states lies in shells that aren't named, such as most elements' outer s, or in no orbital, as between the atoms. Most metals' empty p shells aren't projected on, so their neighbours' counts and shares take in part of that weight.", "The empty d shell of Ca is projected on for the shares, and not for the counts.", "The d shell of Ca is wide enough to take in part of the neighbours' states, so its weight at the Fermi level can be too high.", "These states are calculated without spin–orbit coupling, which would split In 5p."], "values": {"filled_shells": {"Cu 3d": {"electrons_per_atom": 9.8, "centre_eV": -2.91, "lower_mark_eV": -3.2, "upper_mark_eV": -2.4}, "In 5s": {"electrons_per_atom": 1.3, "centre_eV": -5.65, "lower_mark_eV": -8.0, "upper_mark_eV": -1.9}, "In 5p": {"electrons_per_atom": 2.7, "centre_eV": -2.32, "lower_mark_eV": -6.0, "upper_mark_eV": -0.5}}, "states_at_the_fermi_level_per_eV_per_atom": 0.42, "mean_states_per_eV_per_atom_in_ranges_from_the_fermi_level": {"−1.5 to 0 eV": 0.48, "−0.3 to 0 eV": 0.4, "0 to 0.3 eV": 0.42, "0 to 1.5 eV": 0.45}, "shares_at_the_fermi_level_percent": {"In 5p": 52, "Ca 3d": 32, "In 5s": 5, "Cu 3d": 4, "the rest": 8}, "states_at_the_fermi_level_per_eV_per_atom_of_its_element": {"Ca 3d": 0.39, "Cu 3d": 0.09, "In 5s": 0.038, "In 5p": 0.44}}, "structure": {"cell": {"a": 11.124, "b": 4.737, "c": 7.537, "beta": 131.74}, "sites": [["Ca", "2a", 0, 0, 0], ["Ca", "2a", 0.0902, 0, 0.5846], ["Cu", "2a", 0.3714, 0, 0.5608], ["In", "2a", 0.3797, 0, 0.1967], ["In", "2a", 0.6809, 0, 0.9619], ["In", "2a", 0.7244, 0, 0.4172]], "relaxed_in": "r²SCAN", "starting_structure": "a calculated one from the Materials Project"}, "ground_state": {"method": "r²SCAN", "program": "our DFT code", "energy_above_hull_meV_per_atom": 39, "magnetic_order": "none"}, "notes_on_the_results": {"notes": ["Within 1.5 eV of the Fermi level the density of states, per eV and atom and averaged over about 0.1 eV, is highest (0.60) at −1.05 eV. Within 1.5 eV of the Fermi level it is lowest (0.34) at +0.65 eV."]}, "run_times": {"this_property": ["Our DFT code, r²SCAN single point with density of states, 2 runs (6 atoms, 9×9×9 k-mesh, 16×16×16 k-mesh for the density of states): 83 to 86 s each on 16 vCPUs (AMD EPYC).", "Of these, the runs added for the analysis of the shells (methods run: r²SCAN) used 22 vCPU-minutes.", "Of these, the runs added for the analysis of the Fermi level (methods run: r²SCAN) used 23 vCPU-minutes.", "A calculation may also rest on runs that weren't added for it."]}}